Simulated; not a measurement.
{"formula": "InGaO3", "space_group": "P6_3/mmc", "property": "Raman spectrum", "method": {"name": "harmonic modes at Γ, from force constants, Born charges and Raman tensors by perturbation theory in r²SCAN, with Placzek's formula for a powder's areas at 532 nm and 300 K, off resonance", "program": "The DFT code, with our own scripts for the modes, their symmetries and their areas", "known_error": "In our tests on 40 insulators, half of 110 measured Raman lines were met within 1.4%, and nine in ten within 7%; the line of largest area was the one that is measured strongest in 8 of 10 crystals (whose spectra we took from memory), and no efficiency was set against a measured one."}, "notes": ["Strongest means of largest area. Widths aren't calculated, and a narrow line may stand taller.", "The remaining notes are on the crystal's structure and ground state.", "The gap of an oxide of Zn, Cd, In or tetravalent Sn in r²SCAN is often half the real one."], "caution": "Some of these results are doubtful; see the notes after them.", "structure": {"cell": {"a": 3.321, "c": 12.046}, "sites": [["In", "2a", 0, 0, 0], ["Ga", "2c", "1/3", "2/3", 0.25], ["O", "2b", 0, 0, 0.25], ["O", "4f", "1/3", "2/3", 0.0875]], "relaxed_in": "r²SCAN", "starting_structure": "a measured one from the Crystallography Open Database"}, "values": {"lines_allowed_by_symmetry": 5, "strongest_line_cm-1": 643, "strongest_line_percent_of_area": 48, "strongest_line_efficiency_1e-9_per_cm_per_sr": 20, "total_efficiency_1e-9_per_cm_per_sr": 43, "lines": [{"frequency_cm-1": 108, "symmetry": "E2g", "area_percent_of_strongest": 48, "kinetic_energy_and_motion": "Ga 83%, O 17%"}, {"frequency_cm-1": 378, "symmetry": "E2g", "area_percent_of_strongest": 41, "kinetic_energy_and_motion": "O 96%"}, {"frequency_cm-1": 380, "symmetry": "E1g", "area_percent_of_strongest": 18, "kinetic_energy_and_motion": "O 100%"}, {"frequency_cm-1": 547, "symmetry": "E2g", "area_percent_of_strongest": 2, "kinetic_energy_and_motion": "O 88%; stretches Ga–O"}, {"frequency_cm-1": 643, "symmetry": "A1g", "area_percent_of_strongest": 100, "kinetic_energy_and_motion": "O 100%; stretches Ga–O"}], "optical_modes_by_where_symmetry_allows_them": {"Raman": "A1g + E1g + 3E2g", "infrared": "3A2u + 3E1u", "neither Raman nor infrared": "3B1g + 2B2u + 2E2u"}, "mean_electronic_permittivity": 4.09}, "ground_state": {"method": "r²SCAN", "program": "dft", "energy_above_hull_meV_per_atom": 0, "magnetic_order": "none"}, "notes_on_the_results": {"notes": ["With a least direct gap of only 2.46 eV in r²SCAN, the Raman strengths are rough, and in our test a gap of 1.2 eV gave ZnO the wrong strongest line. They grow fast as a gap narrows, so any error in the gap shows in them, and a laser of 2.33 eV that is near the real gap, or above it, gives other strengths, by resonance.", "A separate calculation of its harmonic spectrum, by frozen waves, found no imaginary mode at its own wavevectors."]}, "run_times": {"this_property": ["r²SCAN DFPT Γ-point phonons, permittivity and Born charges with their ground state (10 atoms, 192 k-points, 256-point k-mesh for the field's response in a reduced basis): 73 s on 16 vCPUs (AMD EPYC).", "r²SCAN DFPT Raman tensors and χ⁽²⁾ with their ground state (10 atoms, 98 k-points, 576-point k-mesh for the field's response in a reduced basis): 12 min on 16 vCPUs (AMD EPYC).", "Together these used 3.6 vCPU-hours."]}}